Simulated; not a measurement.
{"formula": "Ag2SnTe3", "space_group": "Cmc2_1", "property": "Bader charges", "method": {"name": "r²SCAN+rVV10, with Bader's analysis of the density", "program": "our DFT code", "known_error": "In our tests on over 100 crystals, our DFT code's and VASP's mean charges of an element differed by 0.01 e in the median, and by about 0.3 e at most, in perchlorates, where our DFT code's match a calculation with all the electrons."}, "notes": ["A Bader charge is not an oxidation state: in a salt it's usually smaller, and in an alloy it also counts how the atoms share the space.", "Our own script averages the atoms' charges, and gives any maximum of the density on a bond between two like atoms of a non-metal or metalloid to those atoms.", "The values leave out spin–orbit coupling.", "The remaining notes are on the crystal's structure and ground state.", "The ground state's two gaps alone don't show whether spin–orbit coupling has inverted the bands.", "r²SCAN+rVV10 puts Cu's and Ag's filled d levels too high, so such a compound's gap is typically 0.6 to 1.1 eV too narrow, and can close.", "With spin–orbit coupling a gap in r²SCAN+rVV10 is usually too narrow, unless the bands are inverted, so it needn't be nearer the real one than the gap without."], "caution": "The crystal's structure or ground state is in some doubt; see the notes after the results.", "values": {"mean_charges_e": {"Ag": 0.14, "Sn": 0.8, "Te": -0.36}, "mean_basin_volumes_Å3": {"Ag": 25.4, "Sn": 26.6, "Te": 40.1}}, "structure": {"cell": {"a": 13.549, "b": 7.816, "c": 7.472}, "sites": [["Ag", "8b", 0.1654, 0.1611, 0], ["Sn", "4a", 0, 0.3297, 0.4764], ["Te", "4a", 0, 0.3265, 0.8597], ["Te", "8b", 0.1693, 0.17, 0.369]], "relaxed_in": "r²SCAN+rVV10", "starting_structure": "a calculated one from the Open Quantum Materials Database"}, "ground_state": {"method": "r²SCAN+rVV10", "program": "our DFT code", "energy_above_hull_meV_per_atom": 48, "magnetic_order": "none"}, "notes_on_the_results": {"notes": ["The remaining notes are on the crystal's structure and ground state.", "Another structure of this formula, one built by analogy in space group Cc, lies 9 meV per atom below the crystal."]}, "run_times": {"this_property": ["Our DFT code, r²SCAN+rVV10 single point with Bader charges (12 atoms, 90 k-points): 46 s on 4 vCPUs (AMD EPYC)."]}}